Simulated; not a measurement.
{"formula": "PtS6Cl2", "space_group": "P-1", "property": "band gap", "method": {"name": "HSE06, without phonons or spin–orbit coupling, but for the values that name the coupling", "program": "dft", "known_error": "We have no test on such crystals, and in our tests on nine compounds of Pd, Pt or Ir without moments, none an oxide, fluoride or chloride, HSE06 missed the measured gap by 0.3 eV on average, either way."}, "notes": ["If this gap lies between the filled and the empty d levels of Pt, excitations within that shell can absorb light far below it.", "HSE06's band edges were sought on its k-mesh, at points where the ground state's bands lie at or near their edges, and where its own levels pointed to a narrower gap. So a place that symmetry doesn't fix is usually taken from those bands, and is only rough.", "The change that spin–orbit coupling makes to the gap is from HSE06 made self-consistent with it.", "Coordinates of k are in the reciprocal axes of the conventional cell."], "values": {"band_gap_eV": 2.58, "gap_type": "indirect", "valence_top_at": "zone-boundary point k = (0.5, 0.5, 0.5)", "conduction_bottom_at": "near k = (0.17, 0.31, −0.12)", "least_direct_gap_eV": 2.63, "least_direct_gap_at": "zone-boundary point k = (0.5, 0.5, 0.5)", "band_gap_with_spin_orbit_eV": 2.57, "least_direct_gap_with_spin_orbit_eV": 2.62}, "structure": {"cell": {"a": 4.236, "b": 7.148, "c": 7.589, "alpha": 64.69, "beta": 83.53, "gamma": 82.63}, "sites": [["Pt", "1a", 0, 0, 0], ["S", "2i", 0.0447, 0.515, 0.7426], ["S", "2i", 0.1478, 0.2356, 0.4857], ["S", "2i", 0.1495, 0.732, 0.2828], ["Cl", "2i", 0.3712, 0.8418, 0.8469]], "relaxed_in": "r²SCAN+rVV10", "starting_structure": "a calculated one from the Open Quantum Materials Database"}, "ground_state": {"method": "r²SCAN+rVV10", "program": "dft", "energy_above_hull_meV_per_atom": 63, "band_gap_eV": 1.71, "band_gap_with_spin_orbit_eV": 1.68, "magnetic_order": "none"}, "run_times": {"this_property": ["HSE06 single point with band energies, 2 runs (9 atoms): 15 s (48 k-points, bands at 6 k-points) and 17 s (24 k-points, bands at 2 k-points) on 16 vCPUs (Intel Xeon).", "HSE06+SOC single point with band energies (9 atoms, 24 k-points, bands at 2 k-points): 78 s on 16 vCPUs (Intel Xeon).", "Together these used 29 vCPU-minutes."]}}